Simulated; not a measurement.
{"formula": "CaPt2Ga2", "space_group": "P4/nmm", "property": "plasma frequency and Fermi velocity", "method": {"name": "r²SCAN", "program": "The DFT code and BoltzTraP2 26.3.1", "known_error": "In our tests on 28 metals, its plasma frequencies missed the measured ones by 13% in the median and were mostly too high, most of all in the magnets Fe and FeSn, at 1.7 and 2.6 times the measured."}, "notes": ["BoltzTraP2 interpolated the bands from 276 irreducible k-points. The sums over the Fermi surface are at 300 K, without spin–orbit coupling. The plasma frequency is Drude's, unscreened. All electrons are taken to have one mean free path λ, which isn't calculated. Correlations that make electrons heavier are left out."], "structure": {"origin_choice": 2, "cell": {"a": 4.143, "c": 10.811}, "sites": [["Ca", "2c", 0.25, 0.25, 0.2498], ["Pt", "2a", 0.75, 0.25, 0], ["Pt", "2c", 0.25, 0.25, 0.6364], ["Ga", "2b", 0.75, 0.25, 0.5], ["Ga", "2c", 0.25, 0.25, 0.8665]], "relaxed_in": "r²SCAN", "starting_structure": "a calculated one from the Open Quantum Materials Database"}, "values": {"plasma_frequency_eV": 4.14, "rms_fermi_velocity_1e5_m_per_s": 5.36, "resistivity_times_mean_free_path_1e-16_ohm_m2": 16.2, "lowest_plasma_frequency_eV": 3.33, "highest_plasma_frequency_eV": 4.49, "resistivity_times_mean_free_path_along_best_axis_1e-16_ohm_m2": 13.6, "resistivity_times_mean_free_path_along_worst_axis_1e-16_ohm_m2": 26.4}, "ground_state": {"method": "r²SCAN", "program": "dft", "energy_above_hull_meV_per_atom": 0, "magnetic_order": "none"}, "notes_on_the_results": {"notes": ["The plasma frequency is 4.49 eV in the ab plane and 3.33 along c, with a root mean square of 4.14. On their own k-mesh, these sums have 0.42 states per eV and atom at the Fermi level.", "The resistivity times λ is 13.6 × 10⁻¹⁶ Ω m² in the ab plane and 26.4 along c, with a harmonic mean of 16.2."]}, "run_times": {"this_property": ["r²SCAN single point with band energies (10 atoms, 256 k-points, bands at 50 k-points): 18 s on 4 vCPUs (AMD EPYC).", "r²SCAN single point with band energies, 4 runs (10 atoms, 256 k-points): from 11 s (bands at 276 k-points) to 15 s (bands at 320 k-points) on 16 vCPUs (AMD EPYC), summing to 53 s.", "BoltzTraP2, band interpolation and Boltzmann transport, 3 runs (10 atoms, 10 bands): from 5 s (50 irreducible k-points) to 7 s (126 irreducible k-points) on 4 vCPUs (AMD EPYC), summing to 18 s.", "Together these used 17 vCPU-minutes."]}}